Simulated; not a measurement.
{"formula": "Sr2SeO5", "space_group": "I4mm", "property": "dielectric response", "method": {"name": "r²SCAN perturbation theory, at 0 K", "program": "dft", "known_error": "In our tests against measurements, in r²SCAN, electronic permittivities of main-group and closed-shell compounds were typically 4% too high (65 crystals), and static ones under 20 were 4% off (85, mostly measured at room temperature)."}, "notes": ["The indices and the reflectance, at normal incidence, hold well below the gap and above the vibrations, and the polarisability is by Clausius and Mossotti's relation. A single permittivity is a mean over directions, and the single index and the reflectance follow from the mean electronic permittivity. The principal indices are listed lowest first, and the birefringence is their spread.", "Tensors have x along a and y in the plane of a and b, and a Born tensor is that of the atom at its site's listed position, with a row for each direction of the field. An element's sites are numbered in the structure's order.", "The listed frequencies are harmonic, at Γ and transverse, with each degenerate set given once. Stability away from Γ wasn't calculated.", "The remaining notes are on the crystal's structure and ground state.", "The gap in r²SCAN is typically 20 to 30% too narrow, by our tests."], "caution": "Some of these results are doubtful; see the notes after them.", "values": {"static_permittivity": 14.3, "electronic_permittivity": 3.11, "ionic_permittivity": 11.2, "refractive_index": 1.76, "principal_refractive_indices": [1.714, 1.788, 1.788], "birefringence": 0.074, "reflectance_below_the_gap": 0.076, "electronic_polarisability_Å3_per_formula_unit": 11.7, "static_permittivity_tensor": [[16.9, 0, 0], [0, 16.9, 0], [0, 0, 9.28]], "electronic_permittivity_tensor": [[3.2, 0, 0], [0, 3.2, 0], [0, 0, 2.94]], "born_charges_e": [{"site": "Sr", "mean": 2.45, "tensor": [[2.31, 0, 0], [0, 2.54, 0], [0, 0, 2.5]]}, {"site": "Se", "mean": 3.37, "tensor": [[3.8, 0, 0], [0, 3.8, 0], [0, 0, 2.51]]}, {"site": "O1", "mean": -1.57, "tensor": [[-1.44, 0, 0], [0, -1.44, 0], [0, 0, -1.81]]}, {"site": "O2", "mean": -1.68, "tensor": [[-1.8, -0.09, -0.19], [-0.09, -1.8, -0.19], [-0.17, -0.17, -1.43]]}], "infrared_active_frequencies_cm-1": [63, 129, 147, 166, 394, 421, 493, 663, 690, 857], "permittivity_that_each_adds": [6.17, 0.03, 1.81, 1.98, 0.0, 0.22, 0.74, 0.21, 0.04, 0.05], "other_optical_frequencies_cm-1": [39, 161, 164, 572, 576], "highest_polar_longitudinal_frequency_cm-1": 881}, "structure": {"cell": {"a": 5.742, "c": 7.209}, "sites": [["Sr", "4b", 0, 0.5, 0], ["Se", "2a", 0, 0, 0.2314], ["O", "2a", 0, 0, 0.0017], ["O", "8c", 0.2128, 0.2128, 0.2826]], "relaxed_in": "r²SCAN", "starting_structure": "a calculated one from the Alexandria database"}, "ground_state": {"method": "r²SCAN", "program": "dft", "energy_above_hull_meV_per_atom": 89, "magnetic_order": "none"}, "notes_on_the_results": {"notes": ["Of the 11.2 that the ions add to the mean permittivity, 6.17 comes from the vibration at 63 cm⁻¹ (kinetic energy 78% O and 20% Sr), 1.98 from that at 166 cm⁻¹ (47% Sr, 30% O and 23% Se) and 1.81 from that at 147 cm⁻¹ (48% Sr, 27% Se and 25% O). The polar vibrations' mean frequency, weighted by what each adds and taken over inverse squares, is 81 cm⁻¹.", "The lowest optical vibration's kinetic energy is 100% O, and the highest one's 85% O and 15% Se.", "In this method a strain lowers the structure's energy, so it is mechanically unstable, and these values are for it undistorted."]}, "run_times": {"this_property": ["r²SCAN DFPT Γ-point phonons, permittivity and Born charges with their ground state (8 atoms, 5×5×5 k-mesh, further k-points of its own for the field's response): 21 s on 16 vCPUs (Intel Xeon)."]}}